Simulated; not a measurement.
{"formula": "SrIr6SiAs3", "space_group": "P-6m2", "property": "Bader charges", "method": {"name": "r²SCAN, with Bader's analysis of the density", "program": "our DFT code", "known_error": "In our tests on over 100 crystals, our DFT code's and VASP's mean charges of an element differed by 0.01 e in the median, and by about 0.3 e at most, in perchlorates, where our DFT code's match a calculation with all the electrons."}, "notes": ["Sites are numbered by element in the order of the structure's list, and are given only where an element's atoms differ by 0.05 e or more.", "A Bader charge is not an oxidation state: in a salt it's usually smaller, and in an alloy it also counts how the atoms share the space.", "Our own script averages the atoms' charges, and gives any maximum of the density on a bond between two like atoms of a non-metal or metalloid to those atoms.", "Electrons between the atoms, as in an electride, count as an atom's unless the density has a maximum there.", "The values leave out spin–orbit coupling."], "values": {"mean_charges_e": {"Sr": 1.37, "Ir": -0.49, "Si": 1.5, "As": 0.02}, "charges_of_unlike_sites_e": {"Ir1": -0.41, "Ir2": -0.56}, "mean_basin_volumes_Å3": {"Sr": 15.5, "Ir": 17.6, "Si": 7.3, "As": 14.9}}, "structure": {"cell": {"a": 7.18, "c": 3.88}, "sites": [["Sr", "1a", 0, 0, 0], ["Ir", "3j", 0.5303, 0.4697, 0], ["Ir", "3k", 0.2048, 0.7952, 0.5], ["Si", "1c", "1/3", "2/3", 0], ["As", "3k", 0.8101, 0.1899, 0.5]], "relaxed_in": "r²SCAN", "starting_structure": "a calculated one from the Open Quantum Materials Database"}, "ground_state": {"method": "r²SCAN", "program": "our DFT code", "energy_above_hull_meV_per_atom": 64, "magnetic_order": "none"}, "run_times": {"this_property": ["Our DFT code, r²SCAN single point with Bader charges (11 atoms, 637 k-points): 93 s on 4 vCPUs (AMD EPYC)."]}}